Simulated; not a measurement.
{"formula": "Sr2PdPt3In4", "space_group": "P-4m2", "property": "relaxed structure and formation energy", "method": {"name": "r²SCAN", "program": "our DFT code", "known_error": "On alloys and other crystals with few anions or none in our tests, it missed measured formation enthalpies by 0.05 eV per atom and volumes by 1.5% on average. Its competing phases and elements may have used any of our builds. Put on one zero, their energies agreed within 0.13 meV per atom in nine of ten, but about one magnetic run in fifty ended in another state."}, "notes": ["A learned potential took the relaxation's first steps, and DFT finished it. No distortion of lower symmetry was looked for, except any that an order of spins or orbitals brings, so the crystal may be unstable against one.", "The values with spin–orbit coupling rest on a further run, with no atom moved. All the others leave it out. In our tests on six compounds, our DFT code and VASP differed by 0.01 eV per atom on average in the coupling's effect on the formation energy.", "The hull is built from a list of measured and predicted phases of these elements, in the same method. Most of those were relaxed by a learned potential and then loosely by DFT, which in a few left the potential's cell as it was.", "In our tests the cohesive energies of 22 transition metals missed by 0.4 eV per atom on average, and a compound carries its elements' errors in proportion.", "The states at the Fermi level are averaged over about 0.1 eV.", "A label such as Pt1 counts that element's sites, in the structure's order.", "The formation energy is relative to fcc Sr (ferromagnetic in r²SCAN, unlike the real metal; the moments lower that metal by about 8 meV per Sr atom), fcc Pd (ferromagnetic in r²SCAN, unlike the real metal; the moments lower that metal by about 10 meV per Pd atom), fcc Pt and tetragonal In.", "Our list of phases has no other structure of this formula, so none was compared."], "values": {"formation_energy_eV_per_atom": -0.788, "energy_above_hull_meV_per_atom": 7, "cohesive_energy_eV_per_atom": 4.22, "band_gap_eV": 0.0, "states_at_fermi_level_per_eV_per_atom": 0.47, "unenhanced_sommerfeld_coefficient_mJ_per_K2_per_mol_of_atoms": 1.11, "density_g_per_cm3": 9.4, "volume_Å3_per_atom": 23.44, "magnetic_order": "none", "formation_energy_with_spin_orbit_eV_per_atom": -0.764, "band_gap_with_spin_orbit_eV": 0.0, "states_at_fermi_level_with_spin_orbit_per_eV_per_atom": 0.47, "dimensions_of_bonding": 3, "is_polar": false, "nearest_neighbours_Å": {"Pt–In": 2.64, "Pd–In": 2.68, "Sr–Pd": 3.44}, "neighbours": {"Sr": "2 Pd at 3.44 Å, 6 Pt (2 at 3.44 and 4 at 3.61 Å) and 9 In (4 at 3.56, 4 at 3.63 and 1 at 3.78 Å)", "Pd": "4 In at 2.68 Å, 4 Pt at 3.33 Å and 4 Sr at 3.44 Å", "Pt1": "4 In at 2.68 Å, 4 Pd at 3.33 Å and 4 Sr at 3.44 Å", "Pt2": "5 In (1 at 2.64 and 4 at 2.72 Å) and 4 Sr at 3.61 Å", "In1 and In2": "4 Pt at 2.72 Å, 4 In at 3.33 Å and 4 Sr at 3.63 Å [distorted cuboctahedron]", "In3": "3 Pt (1 at 2.64 and 2 at 2.68 Å), 2 Pd at 2.68 Å and 5 Sr (4 at 3.56 and 1 at 3.78 Å)"}, "lowest_mixture_of_other_formulas": [{"formula": "SrPt2In2", "space_group": "P2_1/m", "share_of_atoms": 0.5, "formation_energy_eV_per_atom": -0.813, "structure_is_from": "Alexandria"}, {"formula": "Sr2Pt3In4", "space_group": "P-62m", "share_of_atoms": 0.3, "formation_energy_eV_per_atom": -0.817, "structure_is_from": "the Materials Project"}, {"formula": "SrPd3In2", "space_group": "P6mm", "share_of_atoms": 0.2, "formation_energy_eV_per_atom": -0.719, "structure_is_from": "our own calculations"}], "energy_above_that_mixture_meV_per_atom": 7}, "structure": {"cell": {"a": 4.711, "c": 10.559}, "sites": [["Sr", "2g", 0, 0.5, 0.2378], ["Pd", "1a", 0, 0, 0], ["Pt", "1b", 0.5, 0.5, 0], ["Pt", "2g", 0, 0.5, 0.6296], ["In", "1c", 0.5, 0.5, 0.5], ["In", "1d", 0, 0, 0.5], ["In", "2g", 0, 0.5, 0.8799]], "relaxed_in": "r²SCAN", "before_relaxation": {"source": "a calculated one from the Alexandria database", "space_group": "P-4m2", "cell": {"a": 4.729, "c": 10.734}, "sites": [["Sr", "2g", 0, 0.5, 0.2372], ["Pd", "1a", 0, 0, 0], ["Pt", "1b", 0.5, 0.5, 0], ["Pt", "2g", 0, 0.5, 0.6306], ["In", "1c", 0.5, 0.5, 0.5], ["In", "1d", 0, 0, 0.5], ["In", "2g", 0, 0.5, 0.8784]]}}, "notes_on_the_results": {"notes": ["No lower state came from starting with parallel spins."]}, "run_times": {"relaxation_and_ground_state": ["The learned potential PET-MAD, first guess at the structure, which DFT may not use (10 atoms): 10 s on 4 vCPUs (AMD EPYC).", "Our DFT code, r²SCAN single point, 5 runs (10 atoms): from 12 s (128 k-points, light settings) to 37 s (384 k-points) on 4 vCPUs, summing to 1.9 min.", "Our DFT code, r²SCAN relaxation (10 atoms, 192 k-points, 6 steps): 14 s on 16 vCPUs (AMD EPYC).", "Our DFT code, r²SCAN single point with band energies (10 atoms, 196 k-points, bands at 121 k-points): 20 s on 16 vCPUs (AMD EPYC).", "Our DFT code, r²SCAN single point with density of states (10 atoms, 72 k-points, 576-point k-mesh for the density of states): 29 s on 4 vCPUs (Intel Xeon).", "Our DFT code, r²SCAN+SOC single point with density of states (10 atoms, 72 k-points, 576-point k-mesh for the density of states): 31 s on 16 vCPUs (AMD EPYC).", "Together these used 28 vCPU-minutes."]}}